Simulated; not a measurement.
{"reaction": "[Ti(C₂H₄NO₂)(OH)₃(H₂O)] + C₂H₅NO₂ ⇌ [Ti(C₂H₄NO₂)₂(OH)₂] + 2 H₂O", "what": "Exchange of hydroxide, oxide or water for C₂H₅NO₂, to give Ti(IV) with 2 × glycinate, at a net charge of 0", "ligand": {"name": "glycinate", "as_a_neutral_molecule": "C₂H₅NO₂", "SMILES_without_its_movable_protons,_and_with_its_donors_numbered": "[NH2:1]CC([O-:2])=[O:3]"}, "about": "An equilibrium in water at 25 °C and infinite dilution, of the sort that decides what wet etches, cleans and polishes dissolve and keep in solution. A complex here has one central atom, and is given in its lowest form found, with whatever number of bound waters that has. Ions and ligands are crossed to fill series, so many of these species would really precipitate, polymerise or react further, or form too slowly to be seen, and none of that is considered.", "series": ["Exchange of hydroxide, oxide or water for C₂H₅NO₂, to give M(IV) with 2 × glycinate, at a net charge of 0", "Exchange of hydroxide, oxide or water for L, with a charge of 0, to give Ti(IV) with 2 × L, at a net charge of 0", "Exchange of hydroxide, oxide or water for C₂H₅NO₂, to give Ti(IV) with n × glycinate, at a net charge of 0", "Exchange of hydroxide, oxide or water for C₂H₅NO₂, to give Ti(IV) with 2 × glycinate, at a net charge of q"], "method": {"solvent": "There are two models of the water, both inside a continuum. The fuller one gives each solute 12 explicit outer waters, beyond any that are bound to its centre. The other has no outer waters. The continuum has no hydrogen bonds, and hydrates small or highly charged ions too weakly, so without outer waters a reaction that neutralises charge is often too favourable by many powers of ten.", "structures": "The learned potential OrbMol-v2, with a cheap continuum and corrections from DFT, searched the number of bound waters, the donors, the protons' places, the shape and the conformation. The lowest forms were then relaxed in B3LYP-D4 by PySCF, in C-PCM water with SMD's radii, with def2-SVP on H to F, def2-TZVP on heavier atoms (less the main groups' f functions), and diffuse functions on N, chalcogens and halogens. They were ranked by their free energy in ωB97M-V, the main method, less 8 kJ/mol for each bound water, which is our estimate of its gain from outer waters. The lowest was given outer waters, as were any close second and any likely form with one or two more bound waters, which may last only among outer ones. The lowest of those was then taken, by that method and the potential's vibrations, or by DFT's own where those were in doubt. It's used in every method. The model with no outer waters uses the form from which that cluster was begun, which needn't be its own lowest. Except under its clusters, a species is described below as it is with no outer waters.", "outer_waters": "The learned potential searched about 250 arrangements of the outer waters on that form, and B3LYP-D4 relaxed the whole of the likeliest cluster in which the solute keeps its protons and ligands. Its vibrations are from one-sided differences of DFT's forces, less the potential's estimate of their anharmonic error. A solute X has the chemical potential of X(H₂O)₁₂, less that of (H₂O)₁₂ at a twelfth of the liquid's concentration. One minimum so stands for the liquid's many arrangements. Bound waters may come off as it relaxes, which leaves more than 12 outer ones, and those further ones are subtracted at water's own chemical potential. The solute's conformation isn't searched again among the waters, so it may keep an inner hydrogen bond that they would really open. A free ligand, or an ion with only water's ligands, usually has the mean of two or three independent searches. Any CCSD(T) value with outer waters is ωB97M-V's, plus what CCSD(T) changes in the reaction without them, in which each proton is for this counted as H₃O⁺ less H₂O. There is none if a species has another form among the waters.", "free_energies": "All methods share the terms for nuclear motion: a rigid rotor with B3LYP-D4's unscaled harmonic vibrations, from differences of its forces, with Grimme's free-rotor entropy for modes under about 100 cm⁻¹. Small imaginary wavenumbers, which waters' nearly free turns often give, count as real. The terms include the spin's multiplicity and the symmetry number, which for a complex and its clusters is that of its donors on the nearest ideal polyhedron, halved if it's chiral and its ligand isn't. A linear complex has the whole molecule's, if that is larger. Other forms, conformers and orbital degeneracy aren't counted. Solutes are at 1 mol/L, and water is the pure liquid.", "stand_ins": "So it searched again, with a closed-shell element standing in for the centre, for the outer waters of [Ti(C₂H₄NO₂)(OH)₃(H₂O)], and for the outer waters of [Ti(C₂H₄NO₂)₂(OH)₂]. DFT relaxed both results with the real element, and the second was taken if it was clearly lower or a new form.", "energies": "Final energies are single points by PySCF, in the def2-TZVPD basis with density fitting, in SMD's continuum of water at 25 °C, with SMD18's radii for Br and I and at least 2 Å for each metal. Elements past Kr have def2's scalar-relativistic core potentials, and there is no other relativity, no spin–orbit coupling and no counterpoise correction. The second continuum is C-PCM, with 1.2 times the van der Waals radii (1.32 Å for H, and at least 2.4 Å for metals) and no surface tensions. The values in a vacuum are on the same structures. There most ions with two or more negative charges don't bind their last electrons, which only the basis holds in. CCSD(T) is a composite estimate of its basis limit in a vacuum, with ωB97M-V's solvation energy added: Hartree–Fock in quadruple zeta, MP2's correlation extrapolated from triple and quadruple zeta (both by PySCF), and Psi4's DLPNO-CCSD(T) less its local MP2 in triple zeta, with its normal cut-offs, but for a tight one on pairs and looser ones on triples. The bases are jun-cc-pV(n+d)Z for H, B to F and Al to Cl, cc-pwCVnZ for the d block, and aug-cc-pwCVnZ less its highest diffuse shell for the heavier p block, with core potentials from Cu on. The d block's outer cores and the heavier p block's d shells are correlated, and other cores are frozen. On 14 small reactions of ours, the local approximation was 0.014 eV (0.6% of their mean size) from canonical CCSD(T) on average, and at most 0.04 eV (3%), and bound every complex a little too weakly. The local approximation can err more for a metal's oxo ions than for other species. On seven such reactions it was within 0.04 eV of canonical CCSD(T) for four, and off by 1.0, 2.2 and 2.3 powers of ten for the rest, the last being for HMnO₄'s pKa with no outer waters, which it puts at −2.0 against the canonical −4.3 (about 50% off).", "water": "With outer waters, a water molecule's chemical potential is the step from (H₂O)₁₂ to (H₂O)₁₃, by the means of about 16 searches of each. Without them, it's that of one molecule in the continuum, at 55.34 mol/L.", "properties": "Charges, spins and Wiberg's bond orders are of ωB97M-V's orbitals in SMD, in intrinsic atomic orbitals that are built on the free atoms' Hartree–Fock orbitals. The frontier levels are that calculation's too, where the lowest empty one is often a diffuse state, and the dipole is about the centre of mass.", "tests": "Of 464 species that were searched again with twice the starts, 13 came out over 14 kJ/mol lower with outer waters, which is 2.5 powers of ten in a constant, and 13 as much higher. The largest fall was 25 kJ/mol. Of 925 searches of outer waters on ions that had several, 1 ended over 25 kJ/mol above their middle one, or the lower of two. Such a stray is left out, but wouldn't be noticed in a complex with a ligand, which nearly always has only one. In 189 reactions with no outer waters, ωB97M-V/def2-QZVPPD was 2.9 kJ/mol from the main method on average (4.2% of their free energies' mean size). In 189 reactions with no outer waters, ωB97M-V by Psi4 was 0.9 kJ/mol from the main method on average (1.3% of their free energies' mean size).", "runs": "The runs below include those on rival forms, whose warnings needn't apply to the forms that are used."}, "results": [{"model": "with 12 outer waters", "equation": "[Ti(C₂H₄NO₂)(OH)₃(H₂O)] + C₂H₅NO₂ ⇌ [Ti(C₂H₄NO₂)₂(OH)₂] + 2 H₂O", "known_error": "We found too few measured constants of this sort to check it. As a rough guide, this is the check of our binding constants. Against 553 binding constants that were measured, or follow from measured constants, ωB97M-V's values with 12 outer waters were 2.5 powers of ten off on average (50% of their mean size), with a mean error of +1.8.", "scatter": "Independent searches of one solute's outer waters scatter by about 6 kJ/mol, which here is a standard deviation of about 1.5 in the value.", "log₁₀ K of exchange": {"ωB97M-V": -2.2, "PBE0-D3(BJ)": -1.1, "r²SCAN-D4": -3.2, "CCSD(T)": -0.6}, "agreement": "The 4 methods agree in sign, and span 2.6, or 118% of ωB97M-V's value. They share the structures and the model of the water, whose errors aren't in that spread."}, {"model": "with no outer waters", "equation": "[Ti(C₂H₄NO₂)(OH)₃(H₂O)] + C₂H₅NO₂ ⇌ [Ti(C₂H₄NO₂)₂(OH)₂] + 2 H₂O", "known_error": "We found too few measured constants of this sort to check it. As a rough guide, this is the check of our binding constants. Against 553 binding constants that were measured, or follow from measured constants, ωB97M-V's values with no outer waters were 9.3 powers of ten off on average (185% of their mean size), with a mean error of +9.3.", "log₁₀ K of exchange": {"ωB97M-V": 3.6, "PBE0-D3(BJ)": 4.1, "r²SCAN-D4": 2.6, "LC-ωPBE-D3(BJ)": 4.5, "CCSD(T)": 5.1}, "agreement": "The 5 methods agree in sign, and span 2.5, or 69% of ωB97M-V's value. They share the structures and the model of the water, whose errors aren't in that spread.", "in_another_continuum": {"ωB97M-V in C-PCM": 5.9}}], "free_energy's_parts_kJ_per_mol": {"ωB97M-V energy in a vacuum": -122.7, "ωB97M-V SMD solvation": 109.6, "B3LYP-D4 nuclear motion, with spin and symmetry": -7.3, "total with no outer waters": -20.3, "ωB97M-V change to the model with outer waters": 32.8, "total with 12 outer waters": 12.5}, "species": [{"species": "[Ti(C₂H₄NO₂)(OH)₃(H₂O)]", "spin": "singlet", "coordination_number": 6, "shape": "distorted octahedral", "opposite_each_other": ["H₂O and OH", "OH and amine N of C₂H₄NO₂", "OH and carboxyl O of C₂H₄NO₂"], "bonds_to_the_centre": [{"donor": "carboxyl O of C₂H₄NO₂", "B3LYP-D4_lengths_Å": [2.026], "ωB97M-V_bond_orders": [0.48]}, {"donor": "amine N of C₂H₄NO₂", "B3LYP-D4_lengths_Å": [2.247], "ωB97M-V_bond_orders": [0.34]}, {"donor": "OH", "B3LYP-D4_lengths_Å": [1.835, 1.84, 1.852], "ωB97M-V_bond_orders": [0.98, 0.95, 0.93]}, {"donor": "H₂O", "B3LYP-D4_lengths_Å": [2.289], "ωB97M-V_bond_orders": [0.22]}], "ωB97M-V_charges_e": {"Ti": 1.47, "C₂H₄NO₂": -0.45, "H₂O": 0.14, "OH, on average": -0.38}, "most_positive_proton": {"on": "O", "ωB97M-V_charge_e": 0.431, "B3LYP-D4_bond_length_Å": 0.971}, "ωB97M-V_levels_eV": {"highest filled": -10.294, "lowest empty": 0.605}, "ωB97M-V_dipole_D": 12.83, "ωB97M-V_SMD_solvation_energy_kJ_per_mol": -168.6, "CCSD_T1_diagnostic": 0.022, "B3LYP-D4_zero_point_energy_kJ_per_mol": 348.5, "symmetry_number": 0.5, "searched": {"relaxations by the learned potential": 704, "constitutions ranked by DFT": 124, "forms that DFT began to relax": 21}, "other_forms": [{"form": "[Ti(C₂H₄NO₂)(OH)₃]", "spin": "singlet", "shape": "trigonal bipyramidal", "donors": {"amine N of C₂H₄NO₂": 1, "carboxyl O of C₂H₄NO₂": 1, "OH": 3}, "free_energy_above_it_with_no_outer_waters_kJ_per_mol": {"ωB97M-V": 10.5, "PBE0-D3(BJ)": 5.0, "r²SCAN-D4": 10.6, "LC-ωPBE-D3(BJ)": 5.7}}], "its_clusters_with_outer_waters": [{"hydrogen_bonds_given_to_the_outer_waters": 6, "hydrogen_bonds_taken_from_them": 5, "ωB97M-V_charge_on_them_e": 0.06, "B3LYP-D4_bonds_to_the_centre_Å": {"carboxyl O of C₂H₄NO₂": [2.061], "amine N of C₂H₄NO₂": [2.261], "OH": [1.816, 1.825, 1.876], "H₂O": [2.284]}, "ωB97M-V_chemical_potential_less_that_with_no_outer_waters_kJ_per_mol": -13.5}]}, {"species": "C₂H₅NO₂", "spin": "singlet", "the_ligands'_movable_protons_are_on": {"amine N": 1}, "most_positive_proton": {"on": "N", "ωB97M-V_charge_e": 0.39, "B3LYP-D4_bond_length_Å": 1.029}, "ωB97M-V_most_negative_donor's_charge_e": -0.76, "ωB97M-V_levels_eV": {"highest filled": -9.966, "lowest empty": 1.012}, "ωB97M-V_dipole_D": 15.44, "ωB97M-V_SMD_solvation_energy_kJ_per_mol": -195.6, "CCSD_T1_diagnostic": 0.016, "B3LYP-D4_zero_point_energy_kJ_per_mol": 213.5, "symmetry_number": 1, "searched": {"relaxations by the learned potential": 264, "constitutions ranked by DFT": 4, "forms that DFT began to relax": 11}, "its_clusters_with_outer_waters": [{"hydrogen_bonds_given_to_the_outer_waters": 3, "hydrogen_bonds_taken_from_them": 3, "ωB97M-V_charge_on_them_e": -0.06, "ωB97M-V_chemical_potential_less_that_with_no_outer_waters_kJ_per_mol": -8.4}, {"hydrogen_bonds_given_to_the_outer_waters": 2, "hydrogen_bonds_taken_from_them": 3, "ωB97M-V_charge_on_them_e": -0.11, "ωB97M-V_chemical_potential_less_that_with_no_outer_waters_kJ_per_mol": -5.4}, {"hydrogen_bonds_given_to_the_outer_waters": 3, "hydrogen_bonds_taken_from_them": 5, "ωB97M-V_charge_on_them_e": -0.12, "ωB97M-V_chemical_potential_less_that_with_no_outer_waters_kJ_per_mol": -6.4}]}, {"species": "[Ti(C₂H₄NO₂)₂(OH)₂]", "spin": "singlet", "coordination_number": 6, "shape": "distorted octahedral", "opposite_each_other": ["OH and amine N of C₂H₄NO₂", "OH and carboxyl O of C₂H₄NO₂", "amine N of C₂H₄NO₂ and carboxyl O of C₂H₄NO₂"], "bonds_to_the_centre": [{"donor": "carboxyl O of C₂H₄NO₂", "B3LYP-D4_lengths_Å": [1.962, 2.005], "ωB97M-V_bond_orders": [0.59, 0.51]}, {"donor": "amine N of C₂H₄NO₂", "B3LYP-D4_lengths_Å": [2.198, 2.302], "ωB97M-V_bond_orders": [0.4, 0.29]}, {"donor": "OH", "B3LYP-D4_lengths_Å": [1.811, 1.837], "ωB97M-V_bond_orders": [1.06, 0.99]}], "ωB97M-V_charges_e": {"Ti": 1.46, "C₂H₄NO₂, on average": -0.39, "OH, on average": -0.34}, "most_positive_proton": {"on": "O", "ωB97M-V_charge_e": 0.415, "B3LYP-D4_bond_length_Å": 0.969}, "ωB97M-V_levels_eV": {"highest filled": -10.372, "lowest empty": 0.35}, "ωB97M-V_dipole_D": 19.17, "ωB97M-V_SMD_solvation_energy_kJ_per_mol": -193.0, "CCSD_T1_diagnostic": 0.0217, "B3LYP-D4_zero_point_energy_kJ_per_mol": 437.8, "symmetry_number": 0.5, "searched": {"relaxations by the learned potential": 264, "constitutions ranked by DFT": 32, "forms that DFT began to relax": 9}, "other_forms": [{"form": "[TiO(C₂H₄NO₂)(C₂H₅NO₂)(OH)]", "spin": "singlet", "shape": "trigonal bipyramidal", "donors": {"amine N of C₂H₄NO₂": 1, "carboxyl O of C₂H₄NO₂": 1, "carboxyl O of C₂H₅NO₂": 1, "OH": 1, "O": 1}, "the_ligands'_movable_protons_are_on": {"amine N": 1}, "free_energy_above_it_with_no_outer_waters_kJ_per_mol": {"ωB97M-V": 16.3, "PBE0-D3(BJ)": 13.5, "r²SCAN-D4": 15.2, "LC-ωPBE-D3(BJ)": 11.7}}, {"form": "[TiO(C₂H₄NO₂)₂]", "spin": "singlet", "shape": "square pyramidal", "donors": {"amine N of C₂H₄NO₂": 2, "carboxyl O of C₂H₄NO₂": 2, "O": 1}, "free_energy_above_it_with_no_outer_waters_kJ_per_mol": {"ωB97M-V": 24.9, "PBE0-D3(BJ)": 23.3, "r²SCAN-D4": 32.3, "LC-ωPBE-D3(BJ)": 16.6}}], "B3LYP-D4_harmonic_wavenumbers_cm⁻¹": "37 65 67 93 101 127 145 178 188 221 237 262 272 282 311 337 372 405 441 462 499 514 529 573 581 596 614 662 687 722 728 926 930 939 941 1074 1078 1083 1099 1162 1168 1309 1312 1313 1333 1364 1376 1418 1422 1584 1590 1676 1689 3073 3082 3131 3142 3478 3489 3548 3558 3782 3813", "B3LYP-D4_atoms_Å": "Ti 0.000 0.000 0.000; N -0.948 -0.768 -1.829; C -1.752 -1.983 -1.614; C -1.950 -2.216 -0.122; O -2.715 -3.082 0.300; O -1.233 -1.446 0.638; H -1.539 0.003 -2.152; H -0.250 -0.913 -2.563; H -1.224 -2.859 -2.019; H -2.731 -1.923 -2.110; N 1.421 -1.788 -0.285; C 1.883 -2.241 1.033; C 1.801 -1.097 2.033; O 1.046 -0.099 1.658; O 2.379 -1.134 3.115; H 2.211 -1.448 -0.838; H 1.024 -2.572 -0.808; H 2.906 -2.645 1.018; H 1.216 -3.034 1.404; O 1.075 0.962 -1.095; O -1.204 1.295 0.497; H 1.471 0.847 -1.971; H -1.082 2.227 0.255", "its_clusters_with_outer_waters": [{"hydrogen_bonds_given_to_the_outer_waters": 4, "hydrogen_bonds_taken_from_them": 4, "ωB97M-V_charge_on_them_e": 0.02, "B3LYP-D4_bonds_to_the_centre_Å": {"carboxyl O of C₂H₄NO₂": [1.971, 2.04], "amine N of C₂H₄NO₂": [2.173, 2.305], "OH": [1.792, 1.833]}, "ωB97M-V_chemical_potential_less_that_with_no_outer_waters_kJ_per_mol": -5.4}], "the_first_cluster's_B3LYP-D4_atoms_Å": "Ti 0.000 0.000 0.000; N -0.762 -0.592 -1.947; C -1.686 -1.734 -1.907; C -2.158 -1.982 -0.482; O -3.065 -2.776 -0.228; O -1.507 -1.311 0.418; H -1.261 0.237 -2.305; H 0.015 -0.761 -2.604; H -1.174 -2.648 -2.245; H -2.558 -1.583 -2.559; N 1.224 -1.947 -0.160; C 1.545 -2.438 1.186; C 1.483 -1.289 2.178; O 0.825 -0.246 1.773; O 2.004 -1.361 3.295; H 2.080 -1.694 -0.657; H 0.783 -2.686 -0.711; H 2.527 -2.928 1.247; H 0.785 -3.169 1.504; O 1.292 0.890 -0.866; O -1.117 1.389 0.430; H 1.536 1.210 -1.779; H -0.837 2.311 0.185; O 3.337 2.835 2.824; H 3.469 3.654 3.325; H 2.855 2.230 3.443; O 1.904 1.933 -3.233; H 1.095 2.499 -3.284; H 2.619 2.528 -2.898; O 2.063 1.110 4.547; H 1.143 1.383 4.687; H 1.998 0.220 4.123; O 2.265 3.201 0.326; H 1.970 2.305 0.048; H 2.633 3.089 1.237; O 3.762 3.519 -1.962; H 3.303 3.504 -1.086; H 3.775 4.451 -2.226; O -0.403 3.403 -3.046; H -0.597 4.145 -3.638; H -1.195 2.804 -3.088; O -2.446 1.649 -2.939; H -3.082 1.542 -3.661; H -2.984 1.802 -2.115; O -3.629 1.988 -0.528; H -2.827 1.611 -0.096; H -3.545 2.949 -0.333; O 1.561 -0.781 -3.811; H 1.337 -0.910 -4.744; H 1.755 0.178 -3.727; O -0.346 3.894 -0.326; H -0.306 3.790 -1.307; H 0.587 3.839 -0.015; O -1.734 -1.953 3.123; H -1.693 -1.742 2.165; H -2.545 -2.473 3.221; O -2.995 4.663 0.020; H -2.026 4.501 0.026; H -3.209 4.948 0.921"}], "run_times": ["a search by a learned potential (OrbMol-v2, with a cheap continuum), with single points by B3LYP-D4 in C-PCM water in PySCF, 5 runs (3 to 22 atoms): 18 to 675 s each on 8 vCPUs (AMD EPYC, Intel Xeon).", "relaxation of the likeliest forms by B3LYP-D4 in C-PCM water, in PySCF, 3 runs (19 to 22 atoms): 239 to 1,082 s each on 8 vCPUs (AMD EPYC, Intel Xeon).", "a search by a learned potential (OrbMol-v2, with a cheap continuum), with single points and forces by B3LYP-D4 in C-PCM water in PySCF, 2 runs (22 to 25 atoms): 729 to 828 s each on 8 vCPUs (AMD EPYC).", "relaxation of the likeliest forms by B3LYP-D4 in C-PCM water, in PySCF, 3 runs (3 to 10 atoms): 17 to 198 s each on 4 vCPUs (AMD EPYC).", "vibrations by B3LYP-D4 in C-PCM water, in PySCF, 2 runs (3 to 10 atoms): 5 to 87 s each on 4 vCPUs (AMD EPYC).", "def2-TZVPD single points in PySCF, in four functionals in SMD water, and in ωB97M-V also in C-PCM and a vacuum, 13 runs (3 to 23 atoms): 11 to 1,275 s each on 4 vCPUs (AMD EPYC, Intel Xeon).", "vibrations by B3LYP-D4 in C-PCM water, in PySCF, 5 runs (16 to 23 atoms): 220 to 895 s each on 16 vCPUs (AMD EPYC, Intel Xeon).", "a search for forms with more bound waters by a learned potential (OrbMol-v2, with a cheap continuum), with single points by B3LYP-D4 in C-PCM water in PySCF, 2 runs (22 to 26 atoms): 89 to 92 s each on 8 vCPUs (AMD EPYC).", "a search of outer waters by a learned potential (OrbMol-v2, with a cheap continuum), 5 runs (46 to 59 atoms): 660 to 1,702 s each on 32 vCPUs (AMD EPYC, Intel Xeon).", "relaxation with outer waters by B3LYP-D4 in C-PCM water, in PySCF, 7 runs (46 to 59 atoms): 357 to 1,627 s each on 16 vCPUs (AMD EPYC, Intel Xeon).", "a search of outer waters by a learned potential (OrbMol-v2, with a cheap continuum), with a closed-shell stand-in for the centre, 2 runs (55 to 59 atoms): 1,514 to 2,055 s each on 32 vCPUs (AMD EPYC).", "vibrations with outer waters by B3LYP-D4 in C-PCM water, in PySCF, 8 runs (46 to 59 atoms): 1,447 to 3,236 s each on 32 vCPUs (AMD EPYC, Intel Xeon).", "def2-TZVPD single points in PySCF, in three functionals in SMD water, 2 runs (55 to 59 atoms): 916 to 1,443 s each on 32 vCPUs (AMD EPYC, Intel Xeon).", "def2-TZVPD single points in PySCF, in three functionals in SMD water, 3 runs (46 atoms): 569 to 579 s each on 16 vCPUs (AMD EPYC).", "a search by a learned potential (OrbMol-v2, with a cheap continuum), with single points and forces by B3LYP-D4 in C-PCM water in PySCF (32 atoms): 819 s on 16 vCPUs (AMD EPYC).", "relaxation of the likeliest forms by B3LYP-D4 in C-PCM water, in PySCF (29 atoms): 958 s on 16 vCPUs (AMD EPYC)."]}